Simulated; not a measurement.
{"formula": "Zn2FeSbO6", "space_group": "P2_1/m", "property": "magnetic ground state among collinear orders", "method": {"name": "r²SCAN+U (U = 2.5 eV on Fe)", "program": "dft", "known_error": "On oxides and halides with a U in our tests, it told rightly whether a magnet has a net moment or is an antiferromagnet in 158 of 184, missed measured ordered moments by 0.3 μB on average, and gave an order to 10 of 11 that really have none. Its competing phases and elements may have used any of our builds. Put on one zero, their energies agreed within 0.13 meV per atom in nine of ten, but about one magnetic run in fifty ended in another state."}, "notes": ["The moments are spins alone, and a site's is that within a sphere whose radius is about 0.4 of its atom's shortest bond.", "A label such as O3 counts that element's sites, in the structure's order.", "The values with spin–orbit coupling rest on a further run, with no atom moved and the spins started along c. All the others leave it out.", "In our tests on oxides, the gap in r²SCAN with a U missed measured ones by 0.5 eV on average, and was about as often too wide as too narrow."], "caution": "Some of these results are doubtful; see the notes after them.", "values": {"magnetic_order": "antiferromagnetic", "kind_of_order_is_decided_in_this_method": true, "net_moment_μB_per_formula_unit": 0.0, "site_moments_μB": {"Fe": [4.02, -4.02], "O3": [0.07, -0.07], "O4": [0.06, -0.06]}, "with_spin_orbit": {"sizes_of_spin_moments_μB": {"Fe": 4.01}}, "without_it_on_the_same_k_points": {"sizes_of_spin_moments_μB": {"Fe": 4.02}}, "list_of_orders": [{"order": "the ground state's order (spins opposed in all of the Fe–Fe pairs at 3.82 Å, all at 5.20 Å, all at 5.26 Å and none at 7.38 Å)", "energy_meV_per_magnetic_atom": -65}, {"order": "spins opposed in all of the Fe–Fe pairs at 3.82 Å, none at 5.20 Å, all at 5.26 Å and all at 7.38 Å", "energy_meV_per_magnetic_atom": -63}, {"order": "spins opposed in all of the Fe–Fe pairs at 3.82 Å, half at 5.20 Å, half at 5.26 Å and none at 7.38 Å", "energy_meV_per_magnetic_atom": -61}, {"order": "spins opposed in all of the Fe–Fe pairs at 3.82 Å, half at 5.20 Å, half at 5.26 Å and all at 7.38 Å", "energy_meV_per_magnetic_atom": -61}, {"order": "parallel spins", "energy_meV_per_magnetic_atom": 0}]}, "structure": {"cell": {"a": 5.196, "b": 7.622, "c": 5.257, "beta": 90.25}, "sites": [["Zn", "2e", 0.0113, 0.25, 0.5526], ["Zn", "2e", 0.5214, 0.25, 0.0185], ["Fe", "2a", 0, 0, 0], ["Sb", "2d", 0.5, 0, 0.5], ["O", "2e", 0.6305, 0.25, 0.4215], ["O", "2e", 0.8881, 0.25, 0.9222], ["O", "4f", 0.1794, 0.0668, 0.3268], ["O", "4f", 0.3333, 0.0668, 0.818]], "relaxed_in": "r²SCAN+U (U = 2.5 eV on Fe)", "starting_structure": "a calculated one from the Alexandria database"}, "ground_state": {"method": "r²SCAN+U", "program": "dft", "energy_above_hull_meV_per_atom": 73}, "notes_on_the_results": {"notes": ["By their coarse meshes of k-points, the list's energies can be several meV off.", "Another structure of this formula, one from Alexandria in space group R3, lies 51 meV per atom below the crystal.", "Spins are opposed in all of the Fe–Fe pairs at 3.81 Å and in all at 5.20 Å.", "This is the lowest state found from 15 collinear starts. The list's distances and energies, per Fe, are from rougher runs with fewer k-points, on the structure relaxed from parallel spins. With the two compared states relaxed and with the full k-points, this state lies 66 meV per Fe below parallel spins. The list leaves out further states, from −60 up."]}}